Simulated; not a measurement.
{"formula": "Ca2ZnSi2O7", "space_group": "P-42_1m", "property": "pair of antisites", "of": {"defect": "Si and Zn on each other's sites", "charge": 0}, "method": {"name": "r²SCAN supercell, relaxed in a fixed cell", "program": "dft", "known_error": "It wasn't checked against measurement; in our tests larger cells changed it by up to 0.52 eV, and may change it by more where the two atoms aren't neighbours or leave their sites."}, "notes": ["Two nearby atoms of unlike elements, from among Ca, Si and Zn, were exchanged in a supercell of 96 atoms that repeats every 11.0 Å, and all atoms were relaxed in the fixed cell.", "Only the neutral defect was calculated, though in a crystal with a gap a charged one may cost less.", "The remaining notes are on the crystal's structure and ground state.", "The gap in r²SCAN is typically 20 to 30% too narrow, by our tests."], "structure": {"cell": {"a": 7.81, "c": 4.992}, "sites": [["Ca", "4e", 0.1681, 0.6681, 0.4967], ["Zn", "2a", 0, 0, 0], ["Si", "4e", 0.359, 0.859, 0.066], ["O", "2c", 0, 0.5, 0.8167], ["O", "4e", 0.3584, 0.8584, 0.746], ["O", "8f", 0.0823, 0.1852, 0.7796]], "relaxed_in": "r²SCAN", "starting_structure": "a measured one from the Crystallography Open Database"}, "values": {"energy_to_exchange_two_nearby_atoms_eV": 1.54}, "ground_state": {"method": "r²SCAN", "program": "dft", "energy_above_hull_meV_per_atom": 8, "magnetic_order": "none"}, "notes_on_the_results": {"notes": ["The cheapest pair is Si–Zn (3.03 Å), whose exchange takes 1.54 eV.", "The mean distance to the atoms that were nearest to each site goes from 1.63 to 1.95 Å with Zn on Si's site (4 O, which end at 1.84 to 2.10 Å) and from 1.93 to 1.64 Å with Si on Zn's site (4 O). The distances that shorten by 0.4 Å or more, to under 3.6 Å, are 1 O–Si from 3.63 to 3.17 Å, 6 O–O from 3.15 to 2.67 Å, 2 O–O from 4.10 to 3.45 Å, 3 O–O from 4.10 to 3.56 Å and 1 O–O from 3.97 to 3.57 Å. One O atom moves by 0.7 Å.", "The crystal's gap in r²SCAN is 4.73 eV, and the swap leaves 4.0 electrons in it, about 0.5 eV above the valence band. Further filled levels lie up to about 0.3 eV above the valence band.", "A learned potential (PET-OMat) finds the crystal itself ready to distort, which may be its own error, so DFT started from the undistorted crystal. Other minima weren't looked for, and one may be lower. Also relaxed: Ca–Zn (3.82 Å), 0.41 eV higher; Ca–Zn (3.84 Å), 0.77 eV higher; Ca–Si (3.26 Å), 3.26 eV higher; Ca–Si (3.01 Å), 4.48 eV higher."]}, "run_times": {"this_property": ["The learned potential PET-OMat, relaxations of a supercell with an antisite pair (96 atoms, 5 defect positions): 2.4 min on 16 vCPUs (AMD EPYC).", "r²SCAN relaxation in a fixed cell, 6 runs (96 atoms, 9 k-points): from 40 s (7 steps) to 3.5 min (19 steps) on 16 vCPUs, summing to 9.5 min.", "r²SCAN single point, 11 runs (96 atoms): from 33 s to 2.4 min (both of those: 9 k-points, spin-polarised) on 16 vCPUs, summing to 10 min.", "r²SCAN single point, 2 runs (24 atoms): 9 s (36 k-points) and 12 s (64 k-points) on 4 vCPUs (AMD EPYC).", "Together these used 5.9 vCPU-hours.", "Its runs, timed or not, include those on the perfect crystal."]}}